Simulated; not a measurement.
{"material": "amorphous Hf₇₅Si₂₅ oxynitride with 16% N", "nominal_atomic_percent": {"Hf": 26.3, "N": 10.39, "O": 54.55, "Si": 8.77}, "how_its_cells_were_made": "The learned potential PET-MAD-S 1.6 cooled 6 melts of about 98 atoms (starting temperature 4400 to 4500 K) at 96 to 99 K/ps, with its pressure corrected to DFT's, to 45% of their starting temperature, and then to 300 K in a few ps. VASP, in r²SCAN+rVV10 without spin, then relaxed each glass's atoms and volume at 0 K. Springs kept the hot anions from pairing. So fast a quench leaves more disorder than a real glass has, and the composition may really crystallise or unmix.", "cells": 6, "density": {"method": "The volume that VASP's r²SCAN+rVV10 gave after the learned potential's quench.", "known_error": "It was 4% from the measured density (root mean square) in 45 oxide glasses and dense films.", "g_per_cm3": 7.9}, "thermal_conductivity": {"method": "Calculated by the harmonic theory of Allen and Feldman, in r²SCAN+rVV10 without spin, by our plane-wave PAW DFT code. That relaxed each cell's atoms again at its volume, to 0.003 eV/Å, and found its force constants by perturbation theory, at 500 eV and Γ. They were interpolated to 4×4×4 wavevectors, with the long-ranged forces of the Born charges. A mode's diffusivity sums its couplings to the others by the heat flux, and we gave that sum's delta function a Gaussian's standard deviation of 1.2 to 1.3 meV, which is four spacings of the lower half of the modes. The modes have Bose–Einstein statistics, and the structure is frozen at every temperature. Anharmonicity, the long free paths of sound waves, any electrons' heat and a film's interfaces are left out.", "known_error": "It usually reads low, and it failed its check on films. For about 55 bulk oxide glasses at room temperature, it gave a median 0.8 of the measured value, and 0.65 to 1.1 for eight in ten. About a quarter of those were measured as diffusivities, which we multiplied by our own heat capacities. For 19 oxide and nitride films the median was 0.8 too, but that range was 0.5 to 1.6, and it predicted the changes between one laboratory's films no better than assuming none. In–Zn and In–Ga–Zn oxides read 0.45 to 0.75, and no oxide of Hf or Zr could be checked. Other temperatures are nearly unchecked, and the cold values can be much lower still, as Si₃N₄'s was at 100 K.", "numerical_tests": "In tests on three to fourteen oxide cells each, other k-points, a higher cutoff or HSE06 moved the value at 300 K by under 2%. Twice the atoms moved Al₂O₃'s by 2%, and SiO₂'s by −1 ± 8%. VASP's force constants, with our own sum, agreed within 3% in two cells.", "cautions": ["Some of these results are doubtful; see the notes after them."], "at_300_k_w_per_m_k": 0.717, "its_standard_error_over_the_cells": 0.02, "by_cell_at_300_k_w_per_m_k": {"1": 0.656, "2": 0.738, "3": 0.699, "4": 0.719, "5": 0.679, "6": 0.812}, "thermal_diffusivity_at_300_k_mm2_per_s": 0.304, "by_temperature_w_per_m_k": {"100 K": 0.356, "150 K": 0.485, "200 K": 0.585, "250 K": 0.661, "300 K": 0.717, "400 K": 0.791, "500 K": 0.833, "600 K": 0.86}, "notes_on_the_results": {"cautions": ["In cell 6, some interpolated modes away from Γ are imaginary, and are left out."]}}, "minimum_thermal_conductivity": {"method": "Cahill and Pohl's formula, for comparison, with the speeds of sound from Voigt's averages of VASP's r²SCAN+rVV10 elastic constants. For those a learned potential proposed how the ions follow a strain.", "known_error": "For about 75 oxides and nitrides, the value at 300 K was a median 1.0 times the measured one, and 0.7 to 1.6 for eight in ten. Such cells' Young's moduli average about a fifth under the measured ones, so the speeds are probably a tenth low.", "longitudinal_and_transverse_speeds_km_per_s": [4.73, 2.49], "at_300_k_w_per_m_k": 0.9, "at_high_temperature_w_per_m_k": 1.0}, "thermodynamics": {"method": "Our harmonic sums over the same r²SCAN+rVV10 modes of our DFT code, at constant volume.", "known_error": "They weren't checked against measurements. They leave out anharmonicity, expansion, the glass transition and the configurational entropy.", "heat_capacity_j_per_g_k": {"100 K": 0.123, "150 K": 0.183, "200 K": 0.232, "250 K": 0.269, "300 K": 0.298, "400 K": 0.338, "500 K": 0.362, "600 K": 0.377}, "vibrational_entropy_at_300_k_j_per_k_and_mole_of_atoms": 18.9, "zero_point_energy_mev_per_atom": 76.8}, "vibrations": {"method": "Our sums over the same harmonic r²SCAN+rVV10 modes and Allen–Feldman diffusivities of our DFT code, with the cells pooled. A participation ratio is 1 where all atoms share a mode's energy equally.", "known_error": "They weren't checked against measurements. In four cells of various glasses, VASP's wavenumbers agreed within about 5 cm⁻¹ (root mean square). So small a cell describes the lowest band poorly, and overstates a localised mode's participation ratio.", "columns": ["per cent of the modes", "their mean diffusivity in mm²/s", "per cent of the conductivity at 300 K", "their mean participation ratio at Γ", "per cent of the infrared intensity at Γ, by the Born charges of every cell"], "by_wavenumber_per_cm": {"0 to 100": [9.4, 0.524, 22.6, 0.21, 0.8], "100 to 200": [17.8, 0.326, 25.6, 0.28, 4.0], "200 to 300": [13.4, 0.237, 13.1, 0.35, 11.5], "300 to 400": [13.0, 0.271, 12.9, 0.34, 17.8], "400 to 500": [12.1, 0.262, 10.1, 0.31, 14.7], "500 to 600": [11.0, 0.249, 7.3, 0.29, 16.4], "600 to 700": [7.0, 0.302, 4.7, 0.26, 8.3], "700 to 800": [5.3, 0.219, 2.1, 0.17, 5.9], "800 to 900": [4.7, 0.158, 1.0, 0.12, 8.0], "900 to 1000": [3.8, 0.129, 0.5, 0.08, 6.7], "1000 to 1100": [2.2, 0.126, 0.2, 0.06, 5.4], "1100 to 1200": [0.2, 0.02, 0.0, 0.02, 0.3], "1200 to 1300": [0.1, 0.02, 0.0, 0.02, 0.2]}}, "dielectric_response": {"method": "Perturbation theory in r²SCAN+rVV10 by our DFT code, on a shifted 2×2×2 mesh, with the ions' part from the harmonic modes at Γ. One soft mode can dominate that part in a cell, so these are medians over every cell.", "known_error": "These weren't themselves checked against measurements. In 356 oxide cells both constants were a median 2% above those of a method in VASP, whose static constant erred by about 25% against measured oxides. That one was 1.6 to 1.8 times too high for five of nine films with much La or Zr, and only 0.4 to 0.6 of the four highest measured constants, those of Nb₂O₅, SrTa₂O₆, LaLuO₃ and a bismuth borate.", "electronic_dielectric_constant": 4.26, "static_dielectric_constant": 16.0, "mean_born_charges_e": {"Hf": 4.83, "N": -2.77, "O": -2.35, "Si": 3.43}}, "run_times": ["r²SCAN+rVV10 relaxation, perturbation theory with a field and Allen–Feldman sums in our DFT code, 6 runs (97 to 100 atoms): 666 to 834 s each on 16 vCPUs (AMD EPYC)."]}